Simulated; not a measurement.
{"fragment": "CHCHCCH", "formula": "C4H3", "face": "IrSi(011)", "about": "Part of a network of reactions for the thermal atomic layer deposition of IrSi on itself. The slab was cut from the crystal at rev-vdW-DF2's lattice (a = 5.556, b = 3.295, c = 6.265 Å), and is 7.4 Å thick, with its lowest 50% of atoms held and Si outermost. In rev-vdW-DF2 it had the lowest surface energy, by only 1 to 3%, of 38 endings of 9 low-index faces that aren't polar, each in its smallest cell, at chemical potentials midway between those of the film's equilibria with its two neighbouring solids. In rev-vdW-DF2's tests of this slab with Cl, CO and an adatom, a finer k-mesh than the energies' moved an energy of adsorption by up to 0.03 eV (1.6%), and more held layers by 0.07 eV (4.1%), where the percentages are of those energies' mean size.", "method": "Plane-wave PAW DFT. rev-vdW-DF2 made the structures and vibrations, from starts that learned potentials proposed, and r²SCAN+rVV10, optB88-vdW and RPBE are single points on those structures. optB88-vdW is close kin to rev-vdW-DF2, so their agreement shows little, and RPBE has no dispersion, so it binds large fragments too weakly. A star marks what is adsorbed. Each fragment is alone in its cell on a clean face, where a film that grows is crowded and rough. Energies are electronic, with no zero-point energy unless they say so. The slab is Ir48Si48, with its lowest 48 atoms held, in a cell of 1.57 nm² by 25 Å, with a dipole correction. Its k-mesh is 2×2 shifted for structures and 2×2 shifted for energies, which are extrapolated from a Gaussian smearing of 0.2 eV. Each energy had a search for lower electronic states. rev-vdW-DF2's also tested for a magnet, and the other methods have spin only where it found one. Free molecules and solids were relaxed in rev-vdW-DF2 too, in cells and meshes of their own, and each method has one cutoff for them and the slab. Atoms count as bonded within 1.22 times the sum of their covalent radii plus 0.1 Å, and hollows of different stacking aren't told apart. Wavenumbers are with the slab held still, so by the reduced mass the stretch of a bond to one of its atoms is too low, by up to about half where that atom is much the lighter.", "search": "The learned potential PET-MAD relaxed 112 starts, which were made by docking it at random sites. It then tried 64 changes to the lowest. Another learned potential relaxed 144 more starts. DFT relaxed 5 of the proposed structures.", "known_errors": ["Against 9 binding energies of H, O and small molecules on Ru, Rh and Ir, derived from measurements, the mean absolute error was 0.33 eV (29% of the mean size) in rev-vdW-DF2, 0.49 (43%) in r²SCAN+rVV10, 0.33 (29%) in optB88-vdW and 0.29 (25%) in RPBE. In rev-vdW-DF2, all of them were too strong. RPBE's error is mostly that of NH₃ and two alkanes, which it binds too weakly or not at all. In rev-vdW-DF2, 7 differences between them of over 0.2 eV (0.61 on average) were 25% off, and 100% had the right sign. So rev-vdW-DF2 missed our pass mark (0.2 eV and 25%, with differences under 50% off and 85% right in sign). Trends between faces are barely tested. No measured case had a halogen, a precursor or a large ligand, or was on Mo or a compound.", "A random 75 early fragments were searched again, about three times as hard and from another seed. In rev-vdW-DF2 that found a state over 0.1 eV lower (3% of a mean formation energy) in 6 of them, by at most 0.8 eV. The larger ones among them had had about 50 to 65 starts on PET-MAD, where later ones have 112."], "first_starts_that_became_something_else_on_PET-MAD": {"cyclo[CCHCHCH]*": 1, "cyclo[C(CH)CHCH]*": 1}, "formation_energy_eV": {"reaction": "4 CH4(g) → CHCHCCH* + 6.5 H2(g)", "rev-vdW-DF2": 4.55, "r²SCAN+rVV10": 4.91, "optB88-vdW": 4.63, "RPBE": 5.8, "range": "1.25 eV, 25% of their mean size (0.36 eV without RPBE)", "signs": "agree"}, "in_rev-vdW-DF2": {"bonded": "C to 1 Ir and 1 Si; C to 2 Ir; C to 1 Si", "bonds_to_the_slab_Å": {"C1–Si(s)": [1.91], "C1–Ir(s)": [2.21], "C3–Ir(s)": [2.08, 2.36], "C6–Si(s)": [1.86]}, "own_bonds_Å": {"C1–H2": 1.1, "C1–C3": 1.44, "C3–C4": 1.46, "C4–H5": 1.1, "C4–C6": 1.36, "C6–H7": 1.09}, "bader_charge_e": -1.51, "bader_charges_e": {"C1": -0.73, "H2": 0.03, "C3": -0.16, "C4": -0.01, "H5": 0.02, "C6": -0.71, "H7": 0.04}, "work_function_eV": {"clean": 4.95, "with_it": 4.75}, "d_band_centre_of_the_bonded_atoms_when_clean_eV": -2.11, "largest_move_of_a_slab_atom_Å": 0.26, "poses_and_their_eV_above_it_on_the_structures_mesh": [["C to 1 Ir and 1 Si; C to 2 Ir; C to 1 Si", 0.0], ["C to 2 Ir; C to 1 Ir and 1 Si; C to 1 Si", 0.15], ["C to 1 Ir and 1 Si (×2); C to 1 Si", 0.3], ["C to 1 Ir and 1 Si; C to 1 Ir; C to 1 Si", 0.34], ["C to 1 Ir and 1 Si (×2); C to 2 Ir", 0.37]], "structure_Å": "C1 0.00 0.00 1.22; H2 -0.68 -0.07 2.08; C3 0.85 -1.15 1.06; C4 0.77 -2.18 2.10; H5 0.32 -1.86 3.04; C6 1.18 -3.47 1.94; H7 1.05 -4.17 2.76; Ir(s) -0.69 -0.83 -0.71; Si(s) -0.33 1.53 0.13; Ir(s) 1.93 -1.63 -0.66; Si(s) 1.72 -3.98 0.23"}, "run_times": ["a search for a fragment's poses with the learned potential PET-MAD (103 atoms): 408 s on 16 vCPUs (AMD EPYC).", "relaxations with a learned potential, and not DFT (103 atoms): 25 s on one shared H100.", "rev-vdW-DF2 relaxation of a slab, 6 runs (96 to 103 atoms): 55 to 319 s each on 16 vCPUs (AMD EPYC).", "rev-vdW-DF2 single point on a slab, with a search for lower electronic states, 3 runs (96 to 103 atoms): 29 to 266 s each on 16 vCPUs (AMD EPYC).", "r²SCAN+rVV10 single point on a slab, with a search for lower electronic states, 2 runs (96 to 103 atoms): 116 to 122 s each on 16 vCPUs (AMD EPYC).", "optB88-vdW single point on a slab, with a search for lower electronic states, 2 runs (96 to 103 atoms): 31 to 33 s each on 16 vCPUs (AMD EPYC).", "RPBE single point on a slab, with a search for lower electronic states, 2 runs (96 to 103 atoms): 21 to 134 s each on 16 vCPUs (AMD EPYC, Intel Xeon).", "rev-vdW-DF2 force constants of an adsorbate by finite differences in the DFT code, 2 runs (103 atoms): 328 to 674 s each on 16 vCPUs (AMD EPYC)."]}